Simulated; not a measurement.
{"step": "H2* → 2 H*", "covered_by": "PF3*, 3 in the cell, or 2.9 a nm²", "face": "Ir(111)", "about": "Part of a network of reactions for the thermal atomic layer deposition of Ir on itself. The slab was cut from the crystal at rev-vdW-DF2's lattice (a = 3.859 Å), and is 11.1 Å thick, with its lowest 67% of atoms held. In rev-vdW-DF2's tests of this slab with Cl, CO and an adatom, a finer k-mesh than the energies' moved an energy of adsorption by up to 0.02 eV (1.0%), a wider cell (where the site was the same) by 0.05 eV (2.3%), and more held layers by 0.06 eV (2.9%), where the percentages are of those energies' mean size.", "method": "Plane-wave PAW DFT in our DFT code. rev-vdW-DF2 made the structures and vibrations, from starts that learned potentials proposed, and r²SCAN+rVV10, optB88-vdW and RPBE are single points on those structures. optB88-vdW is close kin to rev-vdW-DF2, so their agreement shows little. RPBE has no dispersion, so it binds large fragments too weakly, to the slab and to each other. A star marks what is adsorbed. Energies are electronic, with no zero-point energy unless they say so. PET-MAD ran with D3 dispersion. The slab is Ir96, with its lowest 64 atoms held, in a cell of 1.03 nm² by 27.5 Å, with a dipole correction. Its k-mesh is 2×2 shifted for structures and 3×3 shifted for energies, which are extrapolated from a Gaussian smearing of 0.2 eV. Each energy had a search for lower electronic states. rev-vdW-DF2's also tested for a magnet, and the other methods have spin only where it found one. In a bond or a structure the slab's atoms are marked (s) and the layer's (l), and z is from the slab's highest atom under the layer alone. Atoms count as bonded within 1.22 times the sum of their covalent radii plus 0.1 Å, and hollows of different stacking aren't told apart. Wavenumbers are with the slab held still, so by the reduced mass the stretch of a bond to one of its atoms is too low, by up to about half where that atom is much the lighter. The layer is held still too, so the stretch of a heavy atom's bond to one of its light atoms can be several times too low. The layer's copies are spectators, and whatever the equation names is added to them. Every structure has that same count, which stay whole on the slab but are arranged anew, and its energy is taken against the layer alone, as its own search arranged it, which needn't be the lowest way. What is added can squeeze the spectators into the rest of a small cell, which can cost more than on a wide face at this coverage. Only a metal atom that is added, bare or in a complex, may bond to spectators, and not if one of its ligands is their like. Any other bond to one counts as another species, and so as another step. Whether such a layer would form, or last at a process's temperature, isn't tested here. Each reactant and product is at its lowest found, in a cell of its own with the whole layer. But H2* was sought by landing the free molecule, so a lower form may lie behind a barrier. A path may pass through such a form, and the values still count from the given one.", "the_layer_alone_in_rev-vdW-DF2": {"copies_by_their_bonds": {"P to 1 Ir": 3}}, "search": "The learned potential PET-MAD began 18 scans and 40 guesses with the bonds half made, tried tops in 96 further arrangements of the spectators, and refined the lowest. DFT tried 3 of its lowest paths, and a lower one may exist. Moves between sites, of the spectators too, are taken to be faster than the step.", "known_errors": ["Against 15 barriers of small molecules on Ru, Rh, Ir and NiAl, derived from measurements (three are those of functionals that match molecular beams, one of them RPBE), the mean absolute error was 0.41 eV (46% of the mean size) in rev-vdW-DF2, 0.50 (55%) in r²SCAN+rVV10, 0.35 (39%) in optB88-vdW and 0.16 (18%) in RPBE. On average rev-vdW-DF2 put the 7 from the gas 0.56 eV (77%) too low, the 5 splittings on the surface 0.29 eV (31%) too low and the 3 recombinations 0.28 eV (22%) too high. In rev-vdW-DF2, 29 differences between them of over 0.2 eV (0.87 on average) were 58% off, and 86% had the right sign. So rev-vdW-DF2 missed our pass mark (0.2 eV and 25%, with differences under 50% off and 85% right in sign). RPBE met it. Trends between faces are barely tested. No measured case had a halogen, a precursor or a large ligand, or was on Mo or a silicide.", "That check is of clean faces. Among spectators only two values were checked, water's binding among O on Ru and CO's barrier to burning among O on Rh (with 0.44 of a layer, against the measured 0.5), and the mean absolute error was 0.18 eV (20% of the mean size) in rev-vdW-DF2, 0.33 (37%) in r²SCAN+rVV10, 0.18 (21%) in optB88-vdW and 0.27 (30%) in RPBE. These are too few for a pass.", "A lower arrangement may exist. A fragment that is no step's reactant has seldom had such a start.", "Of 161 random states and tops on covered faces, a search twice as long from another seed found one lower by over 0.1 eV for 29 (18%), by 1.12 eV at most, and only a higher one for 25. It found one for 1 of the 2 that had none.", "In 14 random cases with no spin in the narrower cells, VASP's r²SCAN+rVV10 gave the saddles' heights over their two ends within 0.008 eV of this program's on average (1.0% of their mean size), and 0.04 eV at worst."], "outcome": "The top is a saddle that was converged on DFT's forces, with a negative curvature along its mode. DFT relaxations from its two sides gave the structures before and after it. Those could stop at 0.05 eV/Å, so either may be a shelf and no true minimum. The saddle's mode hardly changes the reacting H–H distance, so it's mainly another motion, such as a turn, a slide or an approach to the slab.", "top_above_the_reactants_eV": {"covered": {"rev-vdW-DF2": 0.13, "r²SCAN+rVV10": 0.05, "optB88-vdW": 0.16, "RPBE": 0.28, "range": "0.23 eV, 148% of their mean size (0.11 eV without RPBE)"}, "clean": {"rev-vdW-DF2": 0.06, "r²SCAN+rVV10": 0.0, "optB88-vdW": 0.07, "RPBE": 0.16}}, "top_above_the_free_molecule_eV": {"covered": {"rev-vdW-DF2": 0.02, "r²SCAN+rVV10": -0.05, "optB88-vdW": 0.02, "RPBE": 0.24, "range": "0.29 eV, of values near zero (0.07 eV without RPBE)", "signs": "differ, but only by RPBE's"}, "clean": {"rev-vdW-DF2": 0.01, "r²SCAN+rVV10": -0.06, "optB88-vdW": 0.01, "RPBE": 0.18}}, "top_above_the_products_eV": {"covered": {"rev-vdW-DF2": 0.97, "r²SCAN+rVV10": 1.11, "optB88-vdW": 0.93, "RPBE": 0.93, "range": "0.18 eV, 18% of their mean size (0.18 eV without RPBE)"}, "clean": {"rev-vdW-DF2": 1.01, "r²SCAN+rVV10": 1.19, "optB88-vdW": 0.95, "RPBE": 0.93}}, "reaction_energy_eV": {"covered": {"rev-vdW-DF2": -0.84, "r²SCAN+rVV10": -1.06, "optB88-vdW": -0.77, "RPBE": -0.65, "range": "0.41 eV, 49% of their mean size (0.29 eV without RPBE)", "signs": "agree"}, "clean": {"rev-vdW-DF2": -0.96, "r²SCAN+rVV10": -1.18, "optB88-vdW": -0.88, "RPBE": -0.77}}, "rise_of_the_top_from_the_clean_face_eV": {"rev-vdW-DF2": 0.01, "r²SCAN+rVV10": 0.0, "optB88-vdW": 0.01, "RPBE": 0.05, "range": "0.05 eV, of values near zero (0.01 eV without RPBE)", "signs": "too near zero to tell"}, "rates": {"about": "By transition-state theory, at kT/h over the highest in free energy of the top and the two sides, with no tunnelling, diffusion or count of equivalent paths. Where two fragments meet, a constant is per site, and is to be multiplied by both coverages. The adsorbate's atoms vibrate harmonically on a rigid slab, with imaginary modes and those under 50 cm⁻¹ raised to that, which understates the entropy of what is loosely bound. They leave out the layer's own vibrations and the entropy of its arrangements.", "°C": [200, 300, 400], "forward": {"rev-vdW-DF2_zero_point_change_to_the_top_eV": 0.0, "rev-vdW-DF2_prefactor_over_the_top_at_300_°C_per_s": "1.2e+12", "log10_rate_constant_per_s": {"rev-vdW-DF2": [10.7, 10.9, 11.1], "r²SCAN+rVV10": [11.6, 11.7, 11.7], "optB88-vdW": [10.4, 10.7, 10.9], "RPBE": [9.1, 9.6, 10.0], "range": [2.5, 2.1, 1.7], "range_without_RPBE": [1.2, 1.0, 0.8]}}, "backward": {"rev-vdW-DF2_zero_point_change_to_the_top_eV": -0.06, "rev-vdW-DF2_prefactor_over_the_top_at_300_°C_per_s": "1.6e+14", "log10_rate_constant_per_s": {"rev-vdW-DF2": [4.4, 6.2, 7.5], "r²SCAN+rVV10": [2.9, 5.0, 6.4], "optB88-vdW": [4.8, 6.6, 7.8], "RPBE": [4.8, 6.6, 7.8], "range": [1.9, 1.6, 1.4], "range_without_RPBE": [1.9, 1.6, 1.4]}}, "from_the_gas": {"about": "Of an ideal gas that is trapped at every collision, and then either leaves or takes this step, on 15 sites a nm². It assumes a free way to where the path begins, which may be a ready hole in the layer, so the real chance may be orders of magnitude lower.", "collisions_per_site_and_s_at_10_Pa": [57000.0, 52000.0, 48000.0], "log10_chance_per_collision_if_the_way_in_is_free": {"rev-vdW-DF2": [-0.8, -0.6, -0.5], "r²SCAN+rVV10": [-0.2, -0.2, -0.2], "optB88-vdW": [-0.7, -0.6, -0.5], "RPBE": [-2.9, -2.4, -1.9], "range": [2.7, 2.2, 1.7], "range_without_RPBE": [0.6, 0.4, 0.3]}}}, "in_rev-vdW-DF2": {"apart": {"H2*": "it lies clear of the slab", "H*": "H to 1 Ir"}, "along_the_path": {"before": {"eV_against_the_top_on_the_structures_mesh": -0.05, "parting_H1–H2_Å": 0.75, "bonded": "it lies clear of the slab"}, "top": {"eV_against_the_top_on_the_structures_mesh": 0.0, "parting_H1–H2_Å": 0.77, "bonded": "no bond to the slab"}, "after": {"eV_against_the_top_on_the_structures_mesh": -0.79, "parting_H1–H2_Å": 1.97, "bonded": "H to 1 Ir; H to 2 Ir"}}, "at_the_top": {"bonds_to_the_slab_Å": "none, and the nearest contact is 2.39 Å", "own_bonds_Å": {"H1–H2": 0.77}, "bader_charge_e": 0.02, "bader_charges_e": {"H1": 0.02, "H2": -0.01}, "work_function_eV": {"the_layer_alone": 5.55, "with_it": 5.44}, "wavenumbers_cm-1": "285i 93i 207 235 305 4044", "to_the_nearest_spectators_Å": ["H1–F(l) 2.93", "H2–P(l) 4.29", "H1–F(l) 4.31"], "structure_Å": "H1 0.00 0.00 2.34; H2 -0.66 0.35 2.16; F(l) 2.49 -1.45 2.88; P(l) -4.36 2.51 2.14; F(l) 2.39 3.54 2.91"}}, "notes": ["On the clean face, the saddle's mode hardly changes the reacting H–H distance, so it's mainly another motion, such as a turn, a slide or an approach to the slab."], "doubts": ["Some of these results are doubtful; see the notes after them."], "notes_on_the_results": {"doubts": ["The top has a second imaginary mode, of 93i cm⁻¹, so a lower structure may lie near.", "The clean face's top has a second imaginary mode, of 129i cm⁻¹, so a lower structure may lie near."]}, "run_times": ["a search for a fragment's layers with the learned potential PET-MAD (128 atoms): 2,328 s on 16 vCPUs (AMD EPYC).", "anneals by molecular dynamics, and relaxations with a learned potential, and not DFT (108 atoms): 124 s on one shared H100.", "relaxations with a learned potential, and not DFT (108 atoms): 2 s on one shared H100.", "rev-vdW-DF2 relaxation of a slab in our DFT code, 5 runs (108 atoms): 72 to 129 s each on 16 vCPUs (AMD EPYC, Intel Xeon).", "rev-vdW-DF2 single point on a slab in our DFT code, with a search for lower electronic states, 3 runs (108 to 110 atoms): 36 to 507 s each on 16 vCPUs (AMD EPYC).", "a search for a fragment's poses with the learned potential PET-MAD (98 atoms): 132 s on 16 vCPUs (AMD EPYC).", "a search for a step's saddles with the learned potential PET-MAD, 2 runs (98 to 110 atoms): 1,114 to 3,264 s each on 16 vCPUs (AMD EPYC, Intel Xeon).", "a search for a fragment's poses among spectators with the learned potential PET-MAD (110 atoms): 389 s on 16 vCPUs (Intel Xeon).", "rev-vdW-DF2 search for a saddle and its ends in our DFT code, with the learned potential PET-MAD choosing the steps (110 atoms): 1,575 s on 16 vCPUs (AMD EPYC).", "r²SCAN+rVV10 single point on a slab in our DFT code, with a search for lower electronic states, 2 runs (108 to 110 atoms): 253 to 430 s each on 16 vCPUs (AMD EPYC, Intel Xeon).", "optB88-vdW single point on a slab in our DFT code, with a search for lower electronic states, 2 runs (108 to 110 atoms): 64 to 157 s each on 16 vCPUs (AMD EPYC, Intel Xeon).", "RPBE single point on a slab in our DFT code, with a search for lower electronic states, 2 runs (108 to 110 atoms): 71 s each on 16 vCPUs (AMD EPYC).", "rev-vdW-DF2 force constants of an adsorbate by finite differences in our DFT code (110 atoms): 766 s on 16 vCPUs (Intel Xeon)."]}